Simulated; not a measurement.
{"material": "amorphous Si₂₅Sb₇Te₆₈", "nominal_atomic_percent": {"Sb": 7.0, "Si": 25.0, "Te": 68.0}, "how_its_cells_were_made": "A learned potential (a NEP) cooled 6 melts of about 100 atoms (starting temperature 1200 K) at 0.7 K/ps, under 0.3 GPa, and another, PET-MAD, annealed them. VASP, in r²SCAN+rVV10 without spin, then relaxed each glass's atoms and volume at 0 K. The melts were cooled under a load, which was chosen to bring six trial glasses near their measured densities. So fast a quench leaves more disorder than a real glass has, and the composition may really crystallise or unmix.", "cell": "Number 4 of 6. One cell's values scatter about the glass's.", "atoms_in_the_cell": {"Sb": 8, "Si": 25, "Te": 69}, "structure": {"method": "A learned potential's quench, last relaxed in r²SCAN+rVV10 by our DFT code.", "cubic_cell_side_angstrom": 15.374, "positions_angstrom": {"Sb": [[8.27, 5.54, 5.2], [7.28, 5.94, 12.11], [1.59, 9.95, 9.78], [6.96, 8.1, 5.86], [1.87, 3.77, 11.0], [2.59, 3.47, 5.27], [4.63, 15.17, 6.13], [11.14, 5.2, 1.56]], "Si": [[12.99, 8.62, 9.97], [8.53, 15.08, 14.36], [1.21, 5.84, 7.62], [11.71, 9.39, 13.36], [2.99, 11.84, 2.03], [14.78, 10.97, 2.49], [12.19, 0.03, 9.93], [14.92, 3.51, 2.64], [1.83, 1.08, 4.42], [3.13, 8.02, 6.42], [11.87, 12.73, 4.38], [6.37, 2.37, 12.87], [4.76, 7.33, 15.0], [10.42, 12.4, 14.7], [2.51, 10.4, 0.27], [5.05, 9.43, 12.77], [10.18, 13.65, 7.55], [14.42, 3.49, 0.29], [0.33, 0.08, 11.12], [11.32, 8.59, 0.12], [8.84, 0.14, 7.98], [8.21, 11.53, 4.86], [9.41, 7.23, 9.35], [14.5, 1.46, 12.54], [6.4, 2.91, 6.53]], "Te": [[13.52, 5.06, 4.14], [3.34, 11.2, 13.36], [12.78, 10.79, 5.65], [7.89, 4.5, 7.81], [14.87, 1.13, 3.47], [9.14, 3.18, 2.27], [12.96, 6.62, 8.42], [13.43, 7.44, 0.82], [5.46, 5.26, 0.86], [12.4, 11.81, 13.22], [5.84, 3.78, 10.85], [7.89, 0.96, 5.79], [9.43, 13.28, 3.6], [14.49, 0.02, 8.89], [9.92, 5.44, 11.02], [8.44, 9.26, 3.78], [3.58, 0.53, 2.62], [2.77, 8.0, 1.01], [11.02, 13.18, 9.88], [6.8, 7.56, 9.51], [9.4, 6.92, 0.13], [6.63, 0.38, 0.49], [2.65, 1.03, 10.84], [1.54, 10.92, 3.9], [6.54, 9.14, 14.81], [9.04, 11.42, 7.22], [10.44, 9.54, 9.93], [5.86, 4.07, 4.39], [11.96, 3.23, 5.52], [11.21, 1.75, 3.34], [12.24, 0.35, 12.43], [13.3, 9.12, 3.43], [2.13, 14.07, 1.17], [3.69, 6.11, 8.02], [10.29, 10.67, 1.18], [0.46, 3.5, 7.19], [7.36, 3.99, 14.6], [1.81, 4.54, 2.73], [6.14, 10.13, 10.59], [4.83, 0.57, 13.75], [0.03, 10.87, 0.02], [4.03, 7.1, 12.57], [5.46, 11.58, 2.25], [15.29, 1.23, 14.92], [4.58, 8.01, 4.38], [3.15, 10.32, 7.44], [13.45, 13.15, 2.45], [7.08, 15.07, 9.76], [8.76, 1.52, 12.54], [10.67, 14.74, 0.3], [13.36, 7.81, 12.35], [10.66, 1.75, 8.77], [12.05, 3.57, 14.84], [10.31, 7.3, 7.02], [8.29, 12.77, 13.35], [5.56, 13.4, 8.19], [1.82, 14.67, 6.21], [0.38, 5.43, 14.62], [2.37, 12.66, 10.11], [14.25, 10.66, 9.21], [0.58, 13.19, 12.15], [5.73, 12.18, 4.95], [9.33, 9.27, 12.48], [12.1, 14.55, 6.12], [2.58, 4.03, 13.76], [4.41, 2.1, 7.81], [0.21, 6.68, 9.77], [14.46, 3.65, 11.33], [0.78, 7.44, 5.72]]}}, "density": {"method": "The volume that VASP's r²SCAN+rVV10 gave after the learned potential's quench.", "known_error": "It was about 4% under the measured density in 32 chalcogenide glasses and films.", "g_per_cm3": 4.79}, "thermal_conductivity": {"method": "Calculated by the harmonic theory of Allen and Feldman, in r²SCAN+rVV10 without spin, by our plane-wave PAW DFT code. That relaxed the cell's atoms again at its volume, to 0.003 eV/Å, and found its force constants by perturbation theory, at 300 eV and Γ. They were interpolated to 4×4×4 wavevectors, with the long-ranged forces of the Born charges. A mode's diffusivity sums its couplings to the others by the heat flux, and we gave that sum's delta function a Gaussian's standard deviation of 0.31 meV, which is four spacings of the lower half of the modes. The modes have Bose–Einstein statistics, and the structure is frozen at every temperature. Anharmonicity, the long free paths of sound waves, any electrons' heat and a film's interfaces are left out.", "known_error": "It usually reads low, and it failed its check on changes. For about 35 chalcogenide glasses and films at room temperature, it gave a median of about 0.75 of the measured value, and 0.6 to 1.15 for eight in ten. Most bulk selenides read about 0.7, as did Ge₂Sb₂Te₅, the best-measured film, while one laboratory's films and two Te-rich glasses mostly read high. It followed the changes among bulk Ge–Ga–Se glasses, but among like tellurides it did worse than assuming none. Other temperatures are unchecked, and many such glasses soften or crystallise below 600 K.", "at_300_k_w_per_m_k": 0.117, "along_x_y_and_z_at_300_k_w_per_m_k": [0.129, 0.115, 0.108], "by_temperature_w_per_m_k": {"100 K": 0.109, "150 K": 0.113, "200 K": 0.115, "250 K": 0.117, "300 K": 0.117, "400 K": 0.118, "500 K": 0.119, "600 K": 0.119}}, "dielectric_response": {"method": "Perturbation theory in r²SCAN+rVV10 by our DFT code, on one shifted k-point, with the ions' part from the harmonic modes at Γ. One soft mode can dominate that part in a cell.", "known_error": "These weren't checked against measurements, and defect levels in a quenched cell's gap can inflate them. In 99 chalcogenide cells the electronic constant was a median 6% above that of a method in VASP, and the static one 9%. In this cell, the program warned that the k-points may be too few for this response.", "electronic_dielectric_constant": 10.2, "static_dielectric_constant": 14.3, "mean_born_charges_e": {"Sb": 2.35, "Si": 1.84, "Te": -0.94}}, "run_times": ["r²SCAN+rVV10 relaxation, perturbation theory with a field and Allen–Feldman sums in our DFT code (102 atoms): 2,746 s on 16 vCPUs (AMD EPYC)."]}